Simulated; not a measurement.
{"formula": "VRh6Ga5", "space_group": "Cmmm", "property": "relaxed structure and formation energy", "method": {"name": "r²SCAN", "program": "dft", "known_error": "On magnetic metals in our tests, it missed measured formation enthalpies by 0.08 eV per atom and volumes by 2% on average. Its competing phases and elements may have used any of our builds. Put on one zero, their energies agreed within 0.13 meV per atom in nine of ten, but about one magnetic run in fifty ended in another state."}, "notes": ["A learned potential took the relaxation's first steps, and DFT finished it. No distortion of lower symmetry was looked for, except any that an order of spins or orbitals brings, so the crystal may be unstable against one.", "The hull is built from a list of measured and predicted phases of these elements, in the same method. Most of those were relaxed by a learned potential and then loosely by DFT, which in a few left the potential's cell as it was.", "In our tests the cohesive energies of 22 transition metals missed by 0.4 eV per atom on average, and a compound carries its elements' errors in proportion.", "The states at the Fermi level are averaged over about 0.1 eV.", "A label such as Rh1 counts that element's sites, in the structure's order.", "The formation energy is relative to bcc V, fcc Rh and α-Ga.", "Our list of phases has no other structure of this formula, so none was compared.", "r²SCAN can give a metal moments that are too large, or that the real one lacks, and can choose the wrong order."], "structure": {"cell": {"a": 4.242, "b": 12.75, "c": 6.044}, "sites": [["V", "2a", 0, 0, 0], ["Rh", "4l", 0, 0.5, 0.2582], ["Rh", "8n", 0, 0.1694, 0.2515], ["Ga", "2d", 0, 0, 0.5], ["Ga", "4i", 0, 0.339, 0], ["Ga", "4j", 0, 0.3342, 0.5]], "relaxed_in": "r²SCAN", "before_relaxation": {"source": "a calculated one from the Alexandria database", "space_group": "Cmmm", "cell": {"a": 4.188, "b": 12.611, "c": 6.368}, "sites": [["V", "2a", 0, 0, 0], ["Rh", "4l", 0, 0.5, 0.2563], ["Rh", "8n", 0, 0.1675, 0.2498], ["Ga", "2d", 0, 0, 0.5], ["Ga", "4i", 0, 0.3385, 0], ["Ga", "4j", 0, 0.3338, 0.5]]}}, "values": {"formation_energy_eV_per_atom": -0.689, "energy_above_hull_meV_per_atom": 3, "cohesive_energy_eV_per_atom": 4.98, "band_gap_eV": 0.0, "states_at_fermi_level_per_eV_per_atom": 0.32, "unenhanced_sommerfeld_coefficient_mJ_per_K2_per_mol_of_atoms": 0.76, "density_g_per_cm3": 10.33, "volume_Å3_per_atom": 13.62, "magnetic_order": "antiferromagnetic", "kind_of_order_is_decided_in_this_method": true, "net_moment_μB_per_formula_unit": 0.0, "dimensions_of_bonding": 3, "is_polar": false, "nearest_neighbours_Å": {"Rh–Ga": 2.57, "V–Rh": 2.63}, "neighbours": {"V": "8 Rh (4 at 2.63 and 4 at 2.64 Å) and 6 Ga (4 at 2.95 and 2 at 3.02 Å)", "Rh1": "6 Ga (2 at 2.57 and 4 at 2.58 Å), 2 V at 2.63 Å and 6 Rh (1 at 2.92, 4 at 3.03 and 1 at 3.12 Å)", "Rh2": "7 Ga at 2.58 to 2.64 Å, 1 V at 2.64 Å and 6 Rh at 2.95 to 3.04 Å", "Ga1": "8 Rh (4 at 2.58 and 4 at 2.63 Å), 4 Ga at 2.99 Å and 2 V at 3.02 Å", "Ga2": "8 Rh (2 at 2.58, 4 at 2.61 and 2 at 2.64 Å), 2 V at 2.95 Å and 4 Ga (2 at 3.02 and 2 at 3.11 Å)", "Ga3": "8 Rh (2 at 2.57, 2 at 2.58 and 4 at 2.60 Å) and 6 Ga (2 at 2.99 and 4 at 3.02 Å)"}, "lowest_mixture_of_other_formulas": [{"formula": "RhGa", "space_group": "Pm-3m", "share_of_atoms": 0.667, "formation_energy_eV_per_atom": -0.727, "structure_is_from": "the Materials Project"}, {"formula": "Rh2VGa", "space_group": "I4/mmm", "share_of_atoms": 0.333, "formation_energy_eV_per_atom": -0.622, "structure_is_from": "OQMD"}], "energy_above_that_mixture_meV_per_atom": 3}, "run_times": {"relaxation_and_ground_state": ["The learned potential PET-OMat, first guess at the structure, which DFT may not use (12 atoms): 11 s on 4 vCPUs (AMD EPYC).", "r²SCAN single point, 2 runs (12 atoms): 12 s (270 k-points, light settings) and 22 s (72 k-points, spin-polarised) on 4 vCPUs (AMD EPYC).", "r²SCAN single point, 14 runs (spin-polarised): from 7 s (12 atoms, 420 k-points, light settings) to 73 s (24 atoms, 280 k-points) on 16 vCPUs (AMD EPYC), summing to 5.5 min.", "r²SCAN relaxation, 4 runs (spin-polarised): from 13 s (12 atoms, 216 k-points, 2 steps) to 75 s (24 atoms, 280 k-points, 4 steps) on 16 vCPUs (AMD EPYC), summing to 2.3 min.", "r²SCAN single point with band energies (24 atoms, 280 k-points, bands at 216 k-points, spin-polarised): 1.9 min on 16 vCPUs (AMD EPYC).", "Together these used 2.6 vCPU-hours."]}}